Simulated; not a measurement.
{"formula": "CaMg9Zn3", "space_group": "C2/m", "property": "electric field gradients and quadrupole couplings", "method": {"name": "r²SCAN", "program": "dft", "known_error": "In our tests on 74 crystals, 83 quadrupole couplings of various elements lay typically 10% from the measured ones, and within 25% four times in five, though small ones can be far off."}, "notes": ["The gradients are for atoms at rest. Vzz is the tensor's principal value of largest size. A coupling is the size of eQVzz/h, for the isotope's tabulated quadrupole moment Q (Stone, IAEA, INDC(NDS)-0833, 2021). A site's number counts its element's sites in the structure's order."], "caution": "Some of these results are doubtful; see the notes after them.", "values": {"sites": {"Ca": {"Vzz_1e21_V_per_m2": -0.95, "asymmetry": 0.27, "isotope": "43Ca", "quadrupole_coupling_size_MHz": 0.934, "highest_NQR_line_MHz": 0.199}, "Mg1": {"Vzz_1e21_V_per_m2": -0.5, "asymmetry": 0.25, "isotope": "25Mg", "quadrupole_coupling_size_MHz": 2.42, "highest_NQR_line_MHz": 0.716}, "Mg2": {"Vzz_1e21_V_per_m2": 0.7, "asymmetry": 0.59, "isotope": "25Mg", "quadrupole_coupling_size_MHz": 3.38, "highest_NQR_line_MHz": 0.957}, "Mg3": {"Vzz_1e21_V_per_m2": -0.19, "asymmetry": 0.78, "isotope": "25Mg", "quadrupole_coupling_size_MHz": 0.907, "highest_NQR_line_MHz": 0.249}, "Zn1": {"Vzz_1e21_V_per_m2": -1.24, "asymmetry": 0.5, "Vzz_axis": "at 49° to its shortest bond (to Mg)", "isotope": "67Zn", "quadrupole_coupling_size_MHz": 3.65, "highest_NQR_line_MHz": 1.05}, "Zn2": {"Vzz_1e21_V_per_m2": -1.07, "asymmetry": 0.65, "Vzz_axis": "towards a neighbouring Mg", "isotope": "67Zn", "quadrupole_coupling_size_MHz": 3.15, "highest_NQR_line_MHz": 0.882}}}, "structure": {"cell": {"a": 5.57, "b": 14.1, "c": 7.484, "beta": 110.39}, "sites": [["Ca", "2a", 0, 0, 0], ["Mg", "2c", 0, 0, 0.5], ["Mg", "8j", 0.0967, 0.3904, 0.2115], ["Mg", "8j", 0.167, 0.1783, 0.3414], ["Zn", "2d", 0, 0.5, 0.5], ["Zn", "4e", 0.25, 0.25, 0]], "relaxed_in": "r²SCAN", "starting_structure": "a calculated one from the Alexandria database"}, "ground_state": {"method": "r²SCAN", "program": "dft", "energy_above_hull_meV_per_atom": 8, "magnetic_order": "none"}, "notes_on_the_results": {"notes": ["At Zn1, a coarser mesh of k-points changes the gradient by 8%.", "At Zn2, a coarser mesh of k-points changes the gradient by 15%.", "At Ca, Mg1, Mg2 and Mg3, a coarser mesh of k-points may change the gradient by up to a quarter, or by 0.04 × 10²¹ V/m² where it is small."]}, "run_times": {"this_property": ["r²SCAN single point with electric field gradients, 2 runs (13 atoms): 16 s (375 k-points) and 21 s (756 k-points) on 16 vCPUs (AMD EPYC)."]}}